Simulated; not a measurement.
{"step": "SiCl2SiCl3* → SiCl3* + SiCl2*", "face": "C54-TiSi₂(111)", "about": "Part of a network of reactions for the thermal atomic layer deposition of TiSi2 on itself. The slab was cut from the crystal at rev-vdW-DF2's lattice (a = 4.805, b = 8.267, c = 8.541 Å), and is 6.9 Å thick, with its lowest 42% of atoms held and Si outermost. In rev-vdW-DF2 it had the lowest surface energy of 26 endings of 9 low-index faces that aren't polar, each in its smallest cell, at chemical potentials midway between those of the film's equilibria with its two neighbouring solids. In rev-vdW-DF2's tests of this slab with Cl, CO and an adatom, a finer k-mesh than the energies' moved an energy of adsorption by up to 0.01 eV (1.1%), a wider cell (where the site was the same) by 0.006 eV (0.5%), and more held layers by 0.04 eV (3.5%), where the percentages are of those energies' mean size. The film is taken to be this form of the crystal, though it may grow in another, or be amorphous.", "method": "Plane-wave PAW DFT in our DFT code. rev-vdW-DF2 made the structures and vibrations, from starts that learned potentials proposed, and r²SCAN+rVV10, optB88-vdW and RPBE are single points on those structures. optB88-vdW is close kin to rev-vdW-DF2, so their agreement shows little, and RPBE has no dispersion, so it binds large fragments too weakly. A star marks what is adsorbed. Each fragment is alone in its cell on a clean face, where a film that grows is crowded and rough. Energies are electronic, with no zero-point energy unless they say so. The slab is Ti24Si48, with its lowest 30 atoms held, in a cell of 1.36 nm² by 25 Å, with a dipole correction. Its k-mesh is 2×2 shifted for structures and 3×3 for energies, which are extrapolated from a Gaussian smearing of 0.2 eV. Each energy had a search for lower electronic states. rev-vdW-DF2's also tested for a magnet, and the other methods have spin only where it found one. Wavenumbers are with the slab held still, so by the reduced mass the stretch of a bond to one of its atoms is too low, by up to about half where that atom is much the lighter. Reactants and products are each at their lowest found, and apart, from runs that aren't among those timed here. Atoms count as bonded within 1.22 times the sum of their covalent radii plus 0.1 Å, and hollows of different stacking aren't told apart.", "search": "The learned potential PET-MAD began 18 scans and 40 guesses with the bonds half made, and refined the lowest, which it also tried at 24 other places. Another learned potential climbed from 32 copies of the lowest tops. DFT tried 4 of the lowest paths, and a lower one may exist. Moves between sites and conformers are taken to be faster than the step. One calculator jumped between all these structures, which is the likely cause of any warning on its trajectory's energy.", "known_errors": ["Against 15 barriers of small molecules on Ru, Rh, Ir and NiAl, derived from measurements (three are those of functionals that match molecular beams, one of them RPBE), the mean absolute error was 0.41 eV (46% of the mean size) in rev-vdW-DF2, 0.50 (55%) in r²SCAN+rVV10, 0.35 (39%) in optB88-vdW and 0.16 (18%) in RPBE. On average rev-vdW-DF2 put the 7 from the gas 0.56 eV (77%) too low, the 5 splittings on the surface 0.29 eV (31%) too low and the 3 recombinations 0.28 eV (22%) too high. In rev-vdW-DF2, 29 differences between them of over 0.2 eV (0.87 on average) were 58% off, and 86% had the right sign. So rev-vdW-DF2 missed our pass mark (0.2 eV and 25%, with differences under 50% off and 85% right in sign). RPBE met it. Trends between faces are barely tested. No measured case had a halogen, a precursor or a large ligand, or was on Mo or a silicide.", "A random 162 steps were searched again on PET-MAD alone, about three times as hard and from another seed. In rev-vdW-DF2 its top was over 0.1 eV lower (about 14% of a typical barrier) in 24, and that much higher in 11. Only 10 of the lower ones were converged saddles that lead to the products, and those were at most 0.5 eV lower.", "As a test of the program alone, VASP made r²SCAN+rVV10 single points on the same structures for 1099 steps of smaller fragments without spin. Its barriers differed from our DFT code's by a mean 0.004 eV (0.6% of their mean size), and by at most 0.03."], "outcome": "The top is a saddle that was converged on DFT's forces, with a negative curvature along its mode. DFT relaxations from its two sides gave the structures before and after it. Those could stop at 0.05 eV/Å, so either may be a shelf and no true minimum.", "top_above_the_reactants_eV": {"rev-vdW-DF2": 0.52, "r²SCAN+rVV10": 0.58, "optB88-vdW": 0.57, "RPBE": 0.61, "range": "0.09 eV, 16% of their mean size (0.06 eV without RPBE)"}, "reaction_energy_eV": {"rev-vdW-DF2": -0.24, "r²SCAN+rVV10": -0.19, "optB88-vdW": -0.15, "RPBE": -0.16, "range": "0.09 eV, 49% of their mean size (0.09 eV without RPBE)", "signs": "agree"}, "rates": {"about": "By transition-state theory, at kT/h over the highest in free energy of the top and the two sides, with no tunnelling, diffusion or count of equivalent paths. Where two fragments meet, a constant is per site, and is to be multiplied by both coverages. The adsorbate's atoms vibrate harmonically on a rigid slab, with imaginary modes and those under 50 cm⁻¹ raised to that, which understates the entropy of what is loosely bound.", "°C": [200, 300, 400], "forward": {"rev-vdW-DF2_zero_point_change_to_the_top_eV": -0.02, "rev-vdW-DF2_prefactor_over_the_top_at_300_°C_per_s": "2.9e+12", "log10_rate_constant_per_s": {"rev-vdW-DF2": [7.1, 8.1, 8.8], "r²SCAN+rVV10": [6.5, 7.6, 8.3], "optB88-vdW": [6.6, 7.7, 8.4], "RPBE": [6.2, 7.3, 8.1], "range": [0.9, 0.8, 0.7], "range_without_RPBE": [0.6, 0.5, 0.5]}}, "backward": {"rev-vdW-DF2_zero_point_change_to_the_top_eV": 0.0, "rev-vdW-DF2_prefactor_over_the_top_at_300_°C_per_s": "1.4e+12", "log10_rate_constant_per_s": {"rev-vdW-DF2": [4.0, 5.4, 6.4], "r²SCAN+rVV10": [4.0, 5.4, 6.4], "optB88-vdW": [4.5, 5.8, 6.8], "RPBE": [4.0, 5.4, 6.4], "range": [0.5, 0.4, 0.4], "range_without_RPBE": [0.5, 0.4, 0.4]}}}, "in_rev-vdW-DF2": {"apart": {"SiCl2SiCl3*": "Si to 1 Si and 1 Ti", "SiCl3*": "Si to 1 Si and 1 Ti", "SiCl2*": "Si to 2 Si and 1 Ti"}, "along_the_path": {"before": {"eV_against_the_top_on_the_structures_mesh": -0.32, "parting_Si2–Si4_Å": 2.38, "bonded": "Si to 1 Si and 1 Ti"}, "top": {"eV_against_the_top_on_the_structures_mesh": 0.0, "parting_Si2–Si4_Å": 2.62, "bonded": "Si to 1 Si and 1 Ti; Si to 1 Si; Cl to 1 Ti"}, "after": {"eV_against_the_top_on_the_structures_mesh": -0.28, "parting_Si2–Si4_Å": 3.46, "bonded": "Si to 2 Si and 1 Ti; Si to 1 Si; Cl to 1 Ti"}}, "at_the_top": {"bonds_to_the_slab_Å": {"Si2–Ti(s)": [2.57], "Si2–Si(s)": [2.72], "Si4–Si(s)": [2.82], "Cl5–Ti(s)": [2.88]}, "own_bonds_Å": {"Cl1–Si2": 2.11, "Si2–Cl3": 2.12, "Si2–Si4": 2.62, "Si4–Cl5": 2.19, "Si4–Cl6": 2.06, "Si4–Cl7": 2.08}, "bader_charge_e": -0.62, "bader_charges_e": {"Cl1": -0.72, "Si2": 1.2, "Cl3": -0.73, "Si4": 1.78, "Cl5": -0.71, "Cl6": -0.7, "Cl7": -0.73}, "work_function_eV": {"clean": 4.68, "with_it": 5.29}, "d_band_centre_of_the_bonded_atoms_when_clean_eV": 1.13, "largest_move_of_a_slab_atom_Å": 0.13, "wavenumbers_cm-1": "26i 31 38 44 51 83 87 104 116 121 130 157 172 191 212 243 370 444 462 478 531", "structure_Å": "Cl1 0.00 0.00 2.82; Si2 -0.54 1.60 1.56; Cl3 -2.14 2.53 2.60; Si4 1.29 3.20 2.54; Cl5 2.08 5.18 2.01; Cl6 0.70 3.56 4.48; Cl7 3.06 2.11 2.63; Ti(s) -0.87 1.49 -0.99; Si(s) 0.32 3.59 -0.08; Ti(s) 2.03 5.32 -0.87"}}, "run_times": ["a search for a fragment's poses with the learned potential PET-MAD (79 atoms): 484 s on 16 vCPUs (AMD EPYC).", "a search for a step's saddles with the learned potential PET-MAD (79 atoms): 903 s on 16 vCPUs (AMD EPYC).", "rev-vdW-DF2 search for a saddle and its ends in our DFT code, with the learned potential PET-MAD choosing the steps, 2 runs (79 atoms): 584 to 655 s each on 16 vCPUs (AMD EPYC).", "rev-vdW-DF2 relaxation of a slab in our DFT code (72 atoms): 25 s on 16 vCPUs (AMD EPYC).", "rev-vdW-DF2 single point on a slab in our DFT code, with a search for lower electronic states, 3 runs (72 to 79 atoms): 14 to 274 s each on 16 vCPUs (AMD EPYC).", "r²SCAN+rVV10 single point on a slab in our DFT code, with a search for lower electronic states, 2 runs (72 to 79 atoms): 85 to 152 s each on 16 vCPUs (AMD EPYC).", "optB88-vdW single point on a slab in our DFT code, with a search for lower electronic states, 2 runs (72 to 79 atoms): 27 to 43 s each on 16 vCPUs (AMD EPYC).", "RPBE single point on a slab in our DFT code, with a search for lower electronic states, 2 runs (72 to 79 atoms): 19 to 30 s each on 16 vCPUs (AMD EPYC).", "searches for saddles and their ends with a learned potential, and not DFT (79 atoms): 17 s on one shared H100.", "rev-vdW-DF2 force constants of an adsorbate by finite differences in our DFT code, 2 runs (79 atoms): 321 to 479 s each on 16 vCPUs (AMD EPYC)."]}